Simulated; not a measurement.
{"fragment": "CH3NCH(O)O", "formula": "C2H4NO2", "face": "Cu(111)", "about": "Part of a network of reactions for the thermal atomic layer deposition of Cu on itself. The slab was cut from the crystal at rev-vdW-DF2's lattice (a = 3.608 Å), and is 6.2 Å thick, with its lowest 50% of atoms held. In rev-vdW-DF2's tests of this slab with Cl, CO and an adatom, a finer k-mesh than the energies' moved an energy of adsorption by up to 0.02 eV (1.4%), a wider cell (where the site was the same) by 0.03 eV (2.2%), and more held layers by 0.04 eV (3.0%), where the percentages are of those energies' mean size.", "method": "Plane-wave PAW DFT. rev-vdW-DF2 made the structures and vibrations, from starts that learned potentials proposed, and r²SCAN+rVV10, optB88-vdW and RPBE are single points on those structures. optB88-vdW is close kin to rev-vdW-DF2, so their agreement shows little, and RPBE has no dispersion, so it binds large fragments too weakly. A star marks what is adsorbed. Each fragment is alone in its cell on a clean face, where a film that grows is crowded and rough. Energies are electronic, with no zero-point energy unless they say so. The slab is Cu64, with its lowest 32 atoms held, in a cell of 0.90 nm² by 22.5 Å, with a dipole correction. Its k-mesh is 2×2 shifted for structures and 4×4 shifted for energies, which are extrapolated from a Gaussian smearing of 0.2 eV. Each energy had a search for lower electronic states. rev-vdW-DF2's also tested for a magnet, and the other methods have spin only where it found one. Free molecules and solids were relaxed in rev-vdW-DF2 too, in cells and meshes of their own, and each method has one cutoff for them and the slab. Atoms count as bonded within 1.22 times the sum of their covalent radii plus 0.1 Å, and hollows of different stacking aren't told apart. Wavenumbers are with the slab held still, so by the reduced mass the stretch of a bond to one of its atoms is too low, by up to about half where that atom is much the lighter.", "search": "The learned potential PET-MAD relaxed 112 starts, which were made by docking it at random sites. It then tried 96 changes to the lowest. Another learned potential relaxed 144 more starts. DFT relaxed 5 of the proposed structures.", "known_errors": ["Against 9 binding energies of H, O and small molecules on Ru, Rh and Ir, derived from measurements, the mean absolute error was 0.33 eV (29% of the mean size) in rev-vdW-DF2, 0.49 (43%) in r²SCAN+rVV10, 0.33 (29%) in optB88-vdW and 0.29 (25%) in RPBE. In rev-vdW-DF2, all of them were too strong. RPBE's error is mostly that of NH₃ and two alkanes, which it binds too weakly or not at all. In rev-vdW-DF2, 7 differences between them of over 0.2 eV (0.61 on average) were 25% off, and 100% had the right sign. So rev-vdW-DF2 missed our pass mark (0.2 eV and 25%, with differences under 50% off and 85% right in sign). Trends between faces are barely tested. No measured case had a halogen, a precursor or a large ligand, or was on Mo or a compound.", "A random 75 early fragments were searched again, about three times as hard and from another seed. In rev-vdW-DF2 that found a state over 0.1 eV lower (3% of a mean formation energy) in 6 of them, by at most 0.8 eV. The larger ones among them had had about 50 to 65 starts on PET-MAD, where later ones have 112."], "first_starts_that_became_something_else_on_PET-MAD": {"CH3NCHO* + O*": 9, "CH3NHC(O)O*": 9, "CH3NC(O)O* + H*": 7, "cyclo[CH(O)N(CH3)O]*": 4, "others": 4}, "formation_energy_eV": {"reaction": "2 CH4(g) + NH3(g) + 2 H2O(g) → CH3NCH(O)O* + 5.5 H2(g)", "rev-vdW-DF2": 4.04, "r²SCAN+rVV10": 3.96, "optB88-vdW": 3.84, "RPBE": 5.96, "range": "2.12 eV, 48% of their mean size (0.20 eV without RPBE)", "signs": "agree"}, "in_rev-vdW-DF2": {"bonded": "N to 2 Cu; C to 1 Cu; O to 3 Cu (×2)", "bonds_to_the_slab_Å": {"N5–Cu(s)": [2.06, 2.06], "C6–Cu(s)": [2.31], "O8–Cu(s)": [2.05, 2.13, 2.21], "O9–Cu(s)": [2.05, 2.12, 2.16]}, "own_bonds_Å": {"C1–H2": 1.1, "C1–H3": 1.1, "C1–H4": 1.1, "C1–N5": 1.48, "N5–C6": 1.49, "C6–H7": 1.11, "C6–O8": 1.43, "C6–O9": 1.44}, "bader_charge_e": -1.54, "bader_charges_e": {"C1": 0.32, "H2": 0.0, "H3": 0.01, "H4": 0.0, "N5": -0.99, "C6": 1.16, "H7": 0.04, "O8": -1.04, "O9": -1.04}, "work_function_eV": {"clean": 5.02, "with_it": 4.71}, "d_band_centre_of_the_bonded_atoms_when_clean_eV": -2.44, "largest_move_of_a_slab_atom_Å": 0.36, "wavenumbers_cm-1": "85 128 145 202 215 221 266 297 389 500 531 630 742 791 947 1027 1075 1131 1225 1281 1387 1423 1442 2891 2900 2947 2988", "poses_and_their_eV_above_it_on_the_structures_mesh": [["N to 2 Cu; C to 1 Cu; O to 3 Cu (×2)", 0.0], ["N to 2 Cu; O to 2 Cu; O to 1 Cu", 0.03], ["N to 2 Cu; C to 1 Cu; O to 3 Cu (×2)", 0.04], ["N to 2 Cu; O to 2 Cu; O to 1 Cu", 0.05]], "structure_Å": "C1 0.00 0.00 2.84; H2 0.62 -0.70 3.42; H3 -0.92 -0.53 2.56; H4 -0.28 0.85 3.48; N5 0.70 0.45 1.62; C6 1.95 1.18 1.94; H7 2.06 1.26 3.04; O8 3.11 0.50 1.43; O9 1.94 2.50 1.39; Cu(s) 0.73 -0.98 0.14; Cu(s) -0.54 1.22 0.15; Cu(s) 2.06 1.25 -0.36; Cu(s) 3.26 -1.03 0.08; Cu(s) 4.60 1.25 0.11; Cu(s) 0.67 3.45 0.08; Cu(s) 3.33 3.46 0.11"}, "doubts": ["Some of these results are doubtful; see the notes after them."], "notes_on_the_results": {"doubts": ["In DFT 1 of its 5 starts didn't stay whole, and the lowest of those became CH3NCHO* + O*, so this minimum may be a high and short-lived one, whose energy is no guide to how strongly the face binds it."]}, "run_times": ["a search for a fragment's poses with the learned potential PET-MAD (73 atoms): 681 s on 16 vCPUs (AMD EPYC).", "relaxations with a learned potential, and not DFT (73 atoms): 22 s on one shared H100.", "rev-vdW-DF2 relaxation of a slab, 6 runs (64 to 73 atoms): 33 to 477 s each on 16 vCPUs (AMD EPYC, Intel Xeon).", "rev-vdW-DF2 single point on a slab, with a search for lower electronic states, 4 runs (64 to 73 atoms): 61 to 580 s each on 16 vCPUs (AMD EPYC, Intel Xeon).", "r²SCAN+rVV10 single point on a slab, with a search for lower electronic states, 2 runs (64 to 73 atoms): 156 to 301 s each on 16 vCPUs (AMD EPYC).", "optB88-vdW single point on a slab, with a search for lower electronic states, 2 runs (64 to 73 atoms): 51 to 53 s each on 16 vCPUs (AMD EPYC).", "RPBE single point on a slab, with a search for lower electronic states, 2 runs (64 to 73 atoms): 42 to 44 s each on 16 vCPUs (AMD EPYC).", "rev-vdW-DF2 force constants of an adsorbate by finite differences in the DFT code, 2 runs (73 atoms): 311 to 586 s each on 16 vCPUs (AMD EPYC, Intel Xeon)."]}